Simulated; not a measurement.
{"series": "Metals at charge +1 in amorphous La₂Hf₂O₇", "what_changes": "the metal", "about": "These values are gathered from the members' own records, and the series may have further members that aren't given here. A pair of members is compared in the methods that have both. The methods disagree on it if two put it in opposite orders, each by more than any stated margin, and it's otherwise too close to tell if one is within that margin. Signs are counted likewise. A percentage is null where the mean size is within the margin. Agreement between methods doesn't show that they're right.", "quantities": [{"quantity": "the barrier to moving 10 Å from the lowest site, in eV", "methods_and_checks": ["Plane-wave PAW DFT, at Γ, as means over one to four periodic amorphous cells. The cells were quenched by a learned potential, or built by bond switching with an assumed chemistry and annealed by one, and then relaxed by DFT. r²SCAN found the structures. The other methods are single points at its lowest sites and its one or two highest tops, and may themselves prefer others. DD-PBE0 is PBE0 with 1/ε∞ of exact exchange. The guest is one added atom, and a charge is the whole cell's. The barriers missed their check, as singly charged ions' barriers in SiO₂ and As₂Se₃ were about a quarter too low, and most other films and charges are unchecked. Cells scatter by about 20%, and barriers over 2.8 eV are usually too high, as lower chains are missed."], "members": [{"member": "Li", "r²SCAN": 1.47, "r²SCAN+rVV10": 1.46, "PBEsol": 1.4, "HSE06": 1.5}, {"member": "Na", "r²SCAN+rVV10": 2.23, "PBEsol": 2.03, "HSE06": 2.2}, {"member": "Al", "note": "Some have doubts on their state or path.", "r²SCAN": 2.63, "PBEsol": 2.36, "HSE06": 2.67, "DD-PBE0": 2.68}, {"member": "K", "note": "Some have doubts on their state or path.", "r²SCAN+rVV10": 2.76, "PBEsol": 2.44, "HSE06": 2.71, "DD-PBE0": 2.72}, {"member": "Ni", "r²SCAN": 1.34, "r²SCAN+rVV10": 1.36, "PBEsol": 1.06, "HSE06": 1.28, "DD-PBE0": 1.3}, {"member": "Cu", "r²SCAN": 1.74, "r²SCAN+rVV10": 1.75, "PBEsol": 1.54, "HSE06": 1.7, "DD-PBE0": 1.72}, {"member": "Rb", "r²SCAN": 3.16, "r²SCAN+rVV10": 3.17, "PBEsol": 2.69, "HSE06": 3.1, "DD-PBE0": 3.12}, {"member": "Ru", "note": "Some have doubts on their state or path.", "r²SCAN": 2.23, "r²SCAN+rVV10": 2.23, "PBEsol": 2.01, "HSE06": 2.27, "DD-PBE0": 2.28}, {"member": "Ag", "r²SCAN": 1.86, "r²SCAN+rVV10": 1.87, "PBEsol": 1.52, "HSE06": 1.83, "DD-PBE0": 1.85}, {"member": "Cs", "r²SCAN": 4.11, "r²SCAN+rVV10": 4.11, "PBEsol": 3.65, "HSE06": 4.03, "DD-PBE0": 4.05}, {"member": "Ir", "note": "Some have doubts on their state or path.", "r²SCAN": 2.69, "r²SCAN+rVV10": 2.69, "DD-PBE0": 2.76}, {"member": "Au", "r²SCAN": 2.39, "r²SCAN+rVV10": 2.39, "PBEsol": 2.06, "HSE06": 2.33, "DD-PBE0": 2.34}, {"member": "Tl", "note": "Some have doubts on their state or path.", "r²SCAN": 2.73, "r²SCAN+rVV10": 2.73, "PBEsol": 2.37, "HSE06": 2.74, "DD-PBE0": 2.76}]}]}